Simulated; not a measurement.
{"series": "AlBr2Cl* → AlBr2* + Cl*, on the clean faces of conductors", "what_changes": "the face", "about": "These values are gathered from the members' own records, and the series may have further members that aren't given here. A pair of members is compared in the methods that have both. The methods disagree on it if two put it in opposite orders, each by more than any stated margin, and it's otherwise too close to tell if one is within that margin. Signs are counted likewise. A percentage is null where the mean size is within the margin. Agreement between methods doesn't show that they're right.", "quantities": [{"quantity": "the reaction's energy, in eV", "methods_and_checks": ["Plane-wave PAW DFT. rev-vdW-DF2 made the structures and vibrations, from starts that learned potentials proposed, and r²SCAN+rVV10, optB88-vdW and RPBE are single points on those structures. optB88-vdW is close kin to rev-vdW-DF2, so their agreement shows little, and RPBE has no dispersion, so it binds large fragments too weakly. A star marks what is adsorbed. Each fragment is alone in its cell on a clean face, where a film that grows is crowded and rough. Energies are electronic, with no zero-point energy unless they say so. Against 9 binding energies of H, O and small molecules on Ru, Rh and Ir, derived from measurements, the mean absolute error was 0.33 eV (29% of the mean size) in rev-vdW-DF2, 0.49 (43%) in r²SCAN+rVV10, 0.33 (29%) in optB88-vdW and 0.29 (25%) in RPBE. In rev-vdW-DF2, all of them were too strong. RPBE's error is mostly that of NH₃ and two alkanes, which it binds too weakly or not at all. In rev-vdW-DF2, 7 differences between them of over 0.2 eV (0.61 on average) were 25% off, and 100% had the right sign. So rev-vdW-DF2 missed our pass mark (0.2 eV and 25%, with differences under 50% off and 85% right in sign). Trends between faces are barely tested. No measured case had a halogen, a precursor or a large ligand, or was on Mo or a compound. In all 26 whole reactions that were checked against tabulated enthalpies (of metal halides, carbonyls and RuO₄), all four methods put the way from the gaseous precursor to the film too far uphill, by a mean 1.6 to 1.9 eV a molecule (47% to 57% of the mean size). Their spread doesn't show this error, and how it's shared among the steps is unknown."], "members": [{"member": "Al₃Sc(111)", "rev-vdW-DF2": -0.13, "r²SCAN+rVV10": -0.15, "optB88-vdW": -0.12, "RPBE": -0.15}, {"member": "Al₃Ta(110)", "rev-vdW-DF2": 0.42, "r²SCAN+rVV10": 0.48, "optB88-vdW": 0.42, "RPBE": 0.31}, {"member": "Al₃Ti(110)", "rev-vdW-DF2": 0.14, "r²SCAN+rVV10": 0.16, "optB88-vdW": 0.16, "RPBE": 0.07}, {"member": "D0₂₃-ZrAl₃(110)", "rev-vdW-DF2": -0.07, "r²SCAN+rVV10": -0.05, "optB88-vdW": -0.04, "RPBE": -0.15}, {"member": "γ-TiAl(110)", "rev-vdW-DF2": 0.11, "r²SCAN+rVV10": 0.15, "optB88-vdW": 0.12, "RPBE": 0.06}], "agreement": {"margin": 0.05, "all methods but RPBE": {"on_each_member's_sign": {"agree": 4, "disagree": 0, "too_close_to_tell": 1}, "on_each_pair's_order": {"agree": 9, "disagree": 0, "too_close_to_tell": 1}}, "all methods": {"on_each_member's_sign": {"agree": 4, "disagree": 0, "too_close_to_tell": 1}, "on_each_pair's_order": {"agree": 8, "disagree": 0, "too_close_to_tell": 2}}, "r²SCAN+rVV10 against rev-vdW-DF2": {"on_each_member's_sign": {"agree": 4, "disagree": 0, "too_close_to_tell": 1}, "on_each_pair's_order": {"agree": 9, "disagree": 0, "too_close_to_tell": 1}, "mean_difference": 0.024, "mean_absolute_difference_as_percent_of_the_mean_size": 18.4, "mean_absolute_difference_in_changes_between_members_as_percent_of_their_mean_size": 13.7}, "optB88-vdW against rev-vdW-DF2": {"on_each_member's_sign": {"agree": 4, "disagree": 0, "too_close_to_tell": 1}, "on_each_pair's_order": {"agree": 9, "disagree": 0, "too_close_to_tell": 1}, "mean_difference": 0.014, "mean_absolute_difference_as_percent_of_the_mean_size": 8.0, "mean_absolute_difference_in_changes_between_members_as_percent_of_their_mean_size": 5.3}, "RPBE against rev-vdW-DF2": {"on_each_member's_sign": {"agree": 5, "disagree": 0}, "on_each_pair's_order": {"agree": 8, "disagree": 0, "too_close_to_tell": 2}, "mean_difference": -0.066, "mean_absolute_difference_as_percent_of_the_mean_size": 37.9, "mean_absolute_difference_in_changes_between_members_as_percent_of_their_mean_size": 16.0}}}, {"quantity": "the barrier, as the rise from the reactants to the highest of them, the top and the products, in eV", "methods_and_checks": ["Plane-wave PAW DFT. rev-vdW-DF2 made the structures and vibrations, from starts that learned potentials proposed, and r²SCAN+rVV10, optB88-vdW and RPBE are single points on those structures. optB88-vdW is close kin to rev-vdW-DF2, so their agreement shows little, and RPBE has no dispersion, so it binds large fragments too weakly. A star marks what is adsorbed. Each fragment is alone in its cell on a clean face, where a film that grows is crowded and rough. Energies are electronic, with no zero-point energy unless they say so. Against 15 barriers of small molecules on Ru, Rh, Ir and NiAl, derived from measurements (three are those of functionals that match molecular beams, one of them RPBE), the mean absolute error was 0.41 eV (46% of the mean size) in rev-vdW-DF2, 0.50 (55%) in r²SCAN+rVV10, 0.35 (39%) in optB88-vdW and 0.16 (18%) in RPBE. On average rev-vdW-DF2 put the 7 from the gas 0.56 eV (77%) too low, the 5 splittings on the surface 0.29 eV (31%) too low and the 3 recombinations 0.28 eV (22%) too high. In rev-vdW-DF2, 29 differences between them of over 0.2 eV (0.87 on average) were 58% off, and 86% had the right sign. So rev-vdW-DF2 missed our pass mark (0.2 eV and 25%, with differences under 50% off and 85% right in sign). RPBE met it. Trends between faces are barely tested. No measured case had a halogen, a precursor or a large ligand, or was on Mo or a silicide. In all 26 whole reactions that were checked against tabulated enthalpies (of metal halides, carbonyls and RuO₄), all four methods put the way from the gaseous precursor to the film too far uphill, by a mean 1.6 to 1.9 eV a molecule (47% to 57% of the mean size). Their spread doesn't show this error, and how it's shared among the steps is unknown."], "members": [{"member": "Al₃Sc(111)", "rev-vdW-DF2": 0.2, "r²SCAN+rVV10": 0.25, "optB88-vdW": 0.21, "RPBE": 0.23}, {"member": "Al₃Ta(110)", "note": "In DFT a rough band between a minimum of the reactants and one of the products showed no saddle above both, so the top is the highest minimum on it.", "rev-vdW-DF2": 0.42, "r²SCAN+rVV10": 0.48, "optB88-vdW": 0.42, "RPBE": 0.31}, {"member": "Al₃Ti(110)", "rev-vdW-DF2": 0.19, "r²SCAN+rVV10": 0.23, "optB88-vdW": 0.2, "RPBE": 0.19}, {"member": "D0₂₃-ZrAl₃(110)", "rev-vdW-DF2": 0.1, "r²SCAN+rVV10": 0.11, "optB88-vdW": 0.11, "RPBE": 0.09}, {"member": "γ-TiAl(110)", "rev-vdW-DF2": 0.17, "r²SCAN+rVV10": 0.22, "optB88-vdW": 0.17, "RPBE": 0.18}], "agreement": {"margin": 0.05, "all methods but RPBE": {"on_each_member's_sign": {"agree": 5, "disagree": 0}, "on_each_pair's_order": {"agree": 7, "disagree": 0, "too_close_to_tell": 3}}, "all methods": {"on_each_member's_sign": {"agree": 5, "disagree": 0}, "on_each_pair's_order": {"agree": 7, "disagree": 0, "too_close_to_tell": 3}}, "r²SCAN+rVV10 against rev-vdW-DF2": {"on_each_member's_sign": {"agree": 5, "disagree": 0}, "on_each_pair's_order": {"agree": 7, "disagree": 0, "too_close_to_tell": 3}, "mean_difference": 0.042, "mean_absolute_difference_as_percent_of_the_mean_size": 19.4, "mean_absolute_difference_in_changes_between_members_as_percent_of_their_mean_size": 16.4}, "optB88-vdW against rev-vdW-DF2": {"on_each_member's_sign": {"agree": 5, "disagree": 0}, "on_each_pair's_order": {"agree": 7, "disagree": 0, "too_close_to_tell": 3}, "mean_difference": 0.006, "mean_absolute_difference_as_percent_of_the_mean_size": 2.8, "mean_absolute_difference_in_changes_between_members_as_percent_of_their_mean_size": 4.5}, "RPBE against rev-vdW-DF2": {"on_each_member's_sign": {"agree": 5, "disagree": 0}, "on_each_pair's_order": {"agree": 7, "disagree": 0, "too_close_to_tell": 3}, "mean_difference": -0.016, "mean_absolute_difference_as_percent_of_the_mean_size": 14.8, "mean_absolute_difference_in_changes_between_members_as_percent_of_their_mean_size": 44.8}}}]}